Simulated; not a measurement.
{"material": "amorphous SiO₂/largely crystalline HfO₂ with an oxide layer of 75% Y and 25% Eu", "family": "dipole layers between amorphous silica and largely crystalline hafnia", "design": {"dopant": "Y", "codopant": "Eu", "share": 25}, "added_cations_1e14_per_cm2": {"Eu": 1.81, "Y": 5.44}, "method": "Learned potentials made this structure. NEP89 quenched the two films, and PET-MAD relaxed them, and then, with every mass set to 25 u, melted the middle of the stack at 5000 K, held it at 3200 K for 4.5 ps, cooled it to 1400 K in 9 ps and then to 100 K, and relaxed it. r²SCAN in VASP at 420 eV (PAW, Γ point, dipole correction) then relaxed it for up to 12 steps, towards 0.12 eV/Å. Atoms tagged 0 stayed where the potentials put them, and those tagged 2 moved as one body. A threshold shift is the vacuum step of a blank, which is the same stack with a layer of HfO₂, less this stack's. The learned potential is poor for open 4f shells, so it melted Y in place of Eu, and only the DFT relaxation tells the two apart. There Eu is trivalent, with its 4f electrons held in the core, so their levels are left out of the gap. Our DFT code has no PAW file of Eu, Gd or Yb with 4f in the core, so VASP calculated these cells. The undoped ones are our DFT code's.", "check_against_measurements": "This method missed its check: for six elements, differences between mean shifts were 0.32 V off, where 0.25 was allowed and predicting no change gives 0.44. That supports a large change's direction, and not its size. The other quantities are unchecked. No measured shift was compared for Eu. Measured with Y alone, in other stacks: −0.14 V for 0.1 nm of its oxide, and −0.22 V for 0.7 nm (Zheng et al., IEEE Transactions on Electron Devices, 2022).", "limits": "There is no silicon channel, gate metal or fixed charge, and the layer was put at the interface by hand. The potentials have no explicit long-range electrostatics. PET-MAD's energies favour large dipoles more than r²SCAN's do, so it probably exaggerates differences between layers. The slab's free faces can set its gap. The melt's height is fixed by an assumed volume for each oxide, which the added thickness mostly repeats.", "note": "This is one small glass. Its step scatters from glass to glass by 0.6 to 1.2 V, depending on the layer, so only the mean of many is a prediction. A state's shares are of its weight inside VASP's PAW spheres, and another division would give other shares.", "zero_of_the_shifts": "The blank only adds HfO₂ to HfO₂, which should shift nothing, yet its vacuum step lies 0.26 ± 0.05 V from that of the stack with no layer, for an unknown cause. So the zero of these shifts is unsure by about that much, and those from the blank were mostly more negative than the measured ones.", "threshold_shift_of_all_cells_V": {"mean": -0.601, "standard_error": 0.073, "cells": 128, "mean_from_the_stack_with_no_layer": -0.336}, "r2SCAN": {"vacuum_step_hafnia_less_silica_eV": 0.789, "slab_gap_eV": 3.32, "highest_filled_state_shares": {"O": 0.94, "Si": 0.0, "Hf": 0.06, "Y": 0.0, "Eu": 0.0}, "lowest_empty_state_shares": {"O": 0.46, "Si": 0.27, "Hf": 0.05, "Y": 0.21, "Eu": 0.01}, "threshold_shift_V": -2.382, "largest_force_left_eV_per_angstrom": 0.071, "dopants": {"Eu": {"effective_coordination_number": 5.27, "oxygen_bond_angstrom": 2.301, "share_of_its_oxygens_on_Si": 0.1, "share_of_its_oxygens_on_Hf": 0.9}, "Y": {"effective_coordination_number": 5.1, "oxygen_bond_angstrom": 2.241, "share_of_its_oxygens_on_Si": 0.42, "share_of_its_oxygens_on_Hf": 0.62}}, "Si_O_Si_bridges": 41, "oxygens_on_one_Si": 14, "O_O_bonds": 0}, "structure_from_the_learned_potentials": {"cell_angstrom": [10.5, 10.5, 29.0], "elements": "O O O Si O O Si O O Si Si Si O O Si Si O Si O Si O Si Si Si O O Si O Si O O O Si Si O O Si O O Si O O Si O O O O O O O O O O Si O Si Si O O Si O O O O O O O O Si O O O O O O O Hf Hf Hf Hf Hf Hf O Hf O Hf O O O O Hf O Hf O O O Hf O O Hf O O O O O O Hf Hf O O O O Hf Hf O O O O O O O O O O Hf O O O O O Hf Hf Hf Hf O Hf O Hf O O O O O Hf Y O O Y Eu Eu Y O O O O Y O O O O O Y Y O", "tags": "10010000100000111011110111110010001010000100001011110011000110000111010121122221211111121222112222112211111121212121211121222121221122221212122111111111111111111111", "positions_angstrom": [[0.224, 7.574, 12.06], [1.394, 6.51, 7.306], [8.62, 4.161, 5.048], [9.651, 7.269, 10.912], [8.257, 10.079, 8.588], [5.277, 7.773, 5.52], [3.845, 8.242, 6.088], [9.301, 0.424, 6.487], [4.41, 8.616, 9.906], [4.896, 7.31, 8.799], [1.675, 0.043, 8.674], [8.517, 4.153, 8.176], [9.757, 8.275, 7.22], [2.667, 0.768, 7.637], [8.608, 10.041, 10.221], [6.974, 2.119, 10.941], [5.674, 2.229, 11.912], [6.628, 7.547, 6.374], [4.771, 6.124, 9.867], [3.475, 9.467, 10.91], [4.066, 2.084, 9.79], [5.744, 7.902, 13.777], [4.367, 3.67, 6.091], [7.918, 9.715, 14.956], [10.019, 6.285, 16.099], [9.014, 5.847, 11.622], [9.107, 4.324, 11.002], [0.023, 10.3, 16.129], [2.022, 5.938, 5.923], [6.277, 7.185, 7.941], [8.522, 8.449, 10.712], [3.202, 4.806, 5.957], [3.911, 0.792, 6.626], [8.727, 9.536, 7.138], [6.531, 2.569, 9.438], [3.847, 7.892, 7.692], [0.194, 10.061, 14.49], [3.892, 2.138, 5.668], [4.679, 3.568, 7.68], [0.535, 7.675, 8.026], [0.061, 2.708, 6.217], [7.922, 3.303, 11.656], [7.195, 4.681, 5.719], [7.486, 8.92, 6.306], [1.434, 8.998, 8.27], [0.747, 5.16, 5.206], [6.768, 6.736, 14.243], [3.81, 9.864, 5.846], [10.435, 7.097, 9.468], [10.014, 0.094, 10.728], [4.306, 8.156, 14.544], [2.888, 2.384, 12.072], [7.202, 4.192, 7.257], [10.064, 4.243, 5.868], [6.584, 9.302, 14.046], [4.511, 6.188, 11.516], [5.148, 2.332, 8.609], [7.341, 6.294, 5.658], [0.371, 0.977, 8.473], [4.199, 1.783, 11.375], [2.289, 10.477, 10.186], [2.702, 7.331, 5.334], [9.688, 4.899, 7.319], [8.979, 2.593, 8.293], [5.714, 4.137, 5.241], [2.737, 8.834, 12.196], [5.022, 4.81, 12.123], [8.411, 4.764, 9.608], [9.943, 1.676, 7.341], [5.356, 7.442, 12.23], [5.21, 1.019, 7.622], [4.306, 0.164, 11.682], [10.022, 0.883, 23.952], [5.335, 4.061, 14.702], [3.826, 1.709, 14.583], [1.273, 3.276, 21.936], [3.026, 4.693, 22.417], [1.273, 2.031, 23.523], [8.279, 7.275, 23.527], [6.51, 0.678, 18.319], [6.525, 4.694, 22.416], [0.75, 4.503, 16.096], [2.439, 3.398, 15.888], [8.383, 8.872, 19.741], [9.18, 9.986, 13.902], [3.364, 1.704, 16.637], [10.141, 9.599, 20.379], [8.284, 8.525, 21.944], [3.066, 10.276, 16.193], [1.275, 5.804, 22.136], [10.026, 9.939, 22.43], [1.276, 8.525, 21.943], [1.209, 3.524, 19.54], [1.115, 4.709, 17.981], [10.029, 8.572, 23.906], [3.024, 8.574, 23.9], [8.274, 2.028, 23.522], [3.022, 3.326, 23.892], [5.137, 9.667, 18.069], [5.938, 6.015, 18.68], [10.023, 3.324, 23.897], [4.774, 0.555, 22.133], [10.308, 2.168, 18.822], [6.098, 2.002, 19.707], [6.58, 9.966, 20.264], [10.158, 2.866, 16.034], [4.907, 8.756, 19.875], [1.748, 7.171, 13.158], [4.776, 5.808, 22.128], [7.799, 2.347, 17.762], [6.522, 3.325, 23.887], [2.957, 2.314, 18.686], [3.022, 9.942, 22.426], [7.843, 6.369, 16.094], [3.029, 6.131, 23.945], [4.954, 4.314, 18.024], [8.276, 0.552, 22.137], [8.368, 10.338, 18.369], [8.441, 8.4, 15.829], [1.797, 8.058, 17.521], [3.024, 0.885, 23.948], [1.701, 5.53, 14.362], [1.272, 0.553, 22.138], [4.772, 3.281, 21.933], [6.524, 9.942, 22.425], [2.961, 4.432, 20.324], [6.526, 6.131, 23.944], [6.786, 7.526, 19.685], [8.28, 3.276, 21.935], [8.277, 5.804, 22.133], [0.01, 8.125, 16.705], [4.532, 3.272, 19.679], [4.773, 2.031, 23.517], [4.777, 7.278, 23.523], [10.025, 6.129, 23.949], [10.026, 4.691, 22.421], [9.73, 7.882, 18.504], [1.276, 7.276, 23.528], [5.982, 6.914, 16.816], [6.527, 8.573, 23.897], [3.057, 9.506, 20.246], [4.775, 8.53, 21.941], [6.522, 0.885, 23.946], [9.464, 1.393, 17.164], [3.29, 10.278, 14.027], [7.65, 5.181, 17.819], [4.201, 7.181, 18.884], [6.412, 3.543, 16.506], [3.963, 8.268, 16.846], [1.288, 8.294, 19.75], [3.408, 3.788, 13.908], [7.737, 0.506, 15.89], [1.093, 0.57, 13.602], [2.947, 6.225, 11.889], [1.034, 8.622, 14.573], [6.809, 4.708, 13.344], [6.35, 4.645, 20.253], [10.442, 3.49, 11.154], [10.083, 4.498, 20.308], [5.274, 1.715, 17.017], [7.928, 4.613, 15.179], [8.242, 3.536, 19.627], [0.795, 1.523, 11.582], [7.524, 0.604, 10.897]]}, "structure_after_r2SCAN": {"cell_angstrom": [10.5, 10.5, 29.0], "elements": "O O O Si O O Si O O Si Si Si O O Si Si O Si O Si O Si Si Si O O Si O Si O O O Si Si O O Si O O Si O O Si O O O O O O O O O O Si O Si Si O O Si O O O O O O O O Si O O O O O O O Hf Hf Hf Hf Hf Hf O Hf O Hf O O O O Hf O Hf O O O Hf O O Hf O O O O O O Hf Hf O O O O Hf Hf O O O O O O O O O O Hf O O O O O Hf Hf Hf Hf O Hf O Hf O O O O O Hf Y O O Y Eu Eu Y O O O O Y O O O O O Y Y O", "tags": "10010000100000111011110111110010001010000100001011110011000110000111010121122221211111121222112222112211111121212121211121222121221122221212122111111111111111111111", "positions_angstrom": [[0.254, 7.575, 12.043], [1.394, 6.51, 7.306], [8.62, 4.161, 5.048], [9.674, 7.27, 10.91], [8.257, 10.079, 8.588], [5.277, 7.773, 5.52], [3.845, 8.242, 6.088], [9.301, 0.424, 6.487], [4.445, 8.608, 9.881], [4.896, 7.31, 8.799], [1.675, 0.043, 8.674], [8.517, 4.153, 8.176], [9.757, 8.275, 7.22], [2.667, 0.768, 7.637], [8.637, 10.038, 10.223], [6.999, 2.11, 10.921], [5.697, 2.25, 11.881], [6.628, 7.547, 6.374], [4.806, 6.089, 9.818], [3.514, 9.472, 10.886], [4.063, 2.104, 9.774], [5.907, 7.928, 13.643], [4.367, 3.67, 6.091], [8.066, 9.741, 14.85], [10.21, 6.298, 15.967], [9.042, 5.844, 11.6], [9.138, 4.325, 10.976], [0.187, 10.31, 16.052], [2.022, 5.938, 5.923], [6.277, 7.185, 7.941], [8.543, 8.447, 10.705], [3.202, 4.806, 5.957], [3.911, 0.792, 6.626], [8.727, 9.536, 7.138], [6.546, 2.552, 9.413], [3.847, 7.892, 7.692], [0.33, 10.087, 14.423], [3.892, 2.138, 5.668], [4.679, 3.568, 7.68], [0.535, 7.675, 8.026], [0.061, 2.708, 6.217], [7.96, 3.29, 11.603], [7.195, 4.681, 5.719], [7.486, 8.92, 6.306], [1.434, 8.998, 8.27], [0.747, 5.16, 5.206], [6.921, 6.759, 14.108], [3.81, 9.864, 5.846], [10.449, 7.088, 9.459], [10.06, 0.079, 10.7], [4.482, 8.203, 14.409], [2.909, 2.383, 12.048], [7.202, 4.192, 7.257], [10.064, 4.243, 5.868], [6.77, 9.315, 13.889], [4.536, 6.187, 11.462], [5.148, 2.332, 8.609], [7.341, 6.294, 5.658], [0.371, 0.977, 8.473], [4.22, 1.791, 11.356], [2.323, 10.469, 10.165], [2.702, 7.331, 5.334], [9.688, 4.899, 7.319], [8.979, 2.593, 8.293], [5.714, 4.137, 5.241], [2.792, 8.86, 12.18], [4.985, 4.811, 12.121], [8.409, 4.778, 9.598], [9.943, 1.676, 7.341], [5.462, 7.412, 12.12], [5.21, 1.019, 7.622], [4.375, 0.171, 11.612], [10.335, 1.002, 23.796], [5.486, 4.08, 14.657], [4.008, 1.724, 14.498], [1.586, 3.395, 21.78], [3.338, 4.812, 22.262], [1.586, 2.15, 23.368], [8.591, 7.394, 23.371], [6.79, 0.732, 18.161], [6.838, 4.814, 22.261], [0.946, 4.522, 16.001], [2.631, 3.418, 15.828], [8.672, 8.963, 19.625], [9.328, 10.076, 13.804], [3.6, 1.759, 16.572], [10.439, 9.674, 20.224], [8.597, 8.644, 21.789], [3.243, 10.344, 16.154], [1.587, 5.923, 21.981], [10.338, 10.059, 22.274], [1.589, 8.644, 21.788], [1.519, 3.605, 19.441], [1.357, 4.759, 17.86], [10.341, 8.691, 23.751], [3.337, 8.693, 23.744], [8.587, 2.148, 23.366], [3.335, 3.445, 23.736], [5.437, 9.721, 17.922], [6.231, 6.093, 18.558], [10.336, 3.444, 23.742], [5.086, 0.674, 21.978], [10.646, 2.218, 18.688], [6.384, 2.085, 19.528], [6.879, 10.059, 20.113], [10.374, 2.88, 15.884], [5.219, 8.842, 19.741], [1.817, 7.184, 13.091], [5.089, 5.927, 21.973], [8.094, 2.408, 17.628], [6.834, 3.444, 23.732], [3.245, 2.388, 18.592], [3.335, 10.061, 22.27], [8.06, 6.39, 15.924], [3.342, 6.25, 23.79], [5.235, 4.394, 17.924], [8.589, 0.671, 21.982], [8.668, 10.426, 18.248], [8.642, 8.406, 15.655], [1.999, 8.011, 17.316], [3.336, 1.004, 23.792], [1.868, 5.533, 14.254], [1.585, 0.672, 21.983], [5.084, 3.4, 21.778], [6.836, 10.062, 22.27], [3.26, 4.53, 20.172], [6.838, 6.25, 23.789], [7.082, 7.618, 19.525], [8.593, 3.395, 21.78], [8.589, 5.924, 21.978], [0.198, 8.127, 16.594], [4.831, 3.346, 19.571], [5.085, 2.15, 23.362], [5.09, 7.397, 23.368], [10.338, 6.249, 23.794], [10.338, 4.81, 22.266], [9.943, 7.918, 18.379], [1.589, 7.396, 23.372], [6.24, 6.951, 16.682], [6.84, 8.692, 23.742], [3.376, 9.589, 20.087], [5.088, 8.649, 21.786], [6.834, 1.004, 23.79], [9.744, 1.442, 17.113], [3.424, 10.299, 13.999], [7.911, 5.239, 17.657], [4.495, 7.24, 18.805], [6.657, 3.585, 16.413], [4.199, 8.27, 16.741], [1.594, 8.298, 19.612], [3.558, 3.79, 13.86], [7.844, 0.492, 15.822], [1.242, 0.602, 13.558], [2.963, 6.328, 11.728], [1.153, 8.64, 14.476], [6.881, 4.736, 13.255], [6.651, 4.742, 20.112], [10.478, 3.499, 11.101], [10.389, 4.586, 20.16], [5.508, 1.77, 16.902], [8.109, 4.64, 14.996], [8.534, 3.639, 19.489], [0.822, 1.537, 11.596], [7.553, 0.6, 10.888]]}, "run_times": ["melt and quench of 2 cells with the learned potential PET-MAD, 64 runs (164 atoms): 2,312 to 5,777 s each on 4 vCPUs (AMD EPYC, Intel Xeon).", "r²SCAN relaxation in VASP, 128 runs (164 atoms): 1,114 to 4,416 s each on 16 vCPUs (AMD EPYC, Intel Xeon).", "HSE06 single point in VASP, 4 runs (164 atoms): 1,417 to 2,151 s each on 16 vCPUs (AMD EPYC)."]}